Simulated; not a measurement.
{"formula": "La3YO6", "space_group": "R-3", "property": "point defect", "of": {"defect": "Zr on Y's site", "site": ["Y", "3a", 0, 0, 0]}, "method": {"name": "HSE06 supercell at one k-point, with the atoms held where r²SCAN left them after a search in PBEsol, and corrected for its size", "program": "VASP 6.6.1, with our DFT code for the band gap and the permittivities, and pydefect 0.10.1 for the correction", "known_error": "Twenty donors' levels were 0.13 eV from measured ones on average, but the eight deeper than 0.1 eV were 0.3 off and the worst 1.2."}, "notes": ["Only the nearest neighbours are listed, so longer bonds may be left out.", "The remaining notes are on the crystal's structure and ground state.", "The gap in r²SCAN is typically 20 to 30% too narrow, by our tests."], "caution": "Some of these results are doubtful; see the notes after them.", "values": {"host_band_gap_eV": 5.38, "stable_charges": [1, 0], "further_charges_may_be_stable": true, "transition_levels": [{"charges": "+1/0", "above_valence_band_eV": null, "below_conduction_band_eV": null}]}, "structure": {"cell": {"a": 10.145, "c": 11.787}, "sites": [["La", "18f", 0.0384, 0.2661, 0.2089], ["Y", "3a", 0, 0, 0], ["Y", "3b", 0, 0, 0.5], ["O", "18f", 0.0274, 0.1845, 0.8776], ["O", "18f", 0.0303, 0.2121, 0.4056]], "relaxed_in": "r²SCAN", "starting_structure": "a calculated one from the Alexandria database"}, "ground_state": {"method": "r²SCAN", "program": "our DFT code", "energy_above_hull_meV_per_atom": 4, "magnetic_order": "none"}, "notes_on_the_results": {"notes": ["Charges from +1 to −1 were calculated, in a supercell of 60 atoms whose images lie 10.1 Å apart. There, at one mean-value k-point, away from Γ, VASP relaxed ten defect structures with PBEsol, and then, with r²SCAN, the best at each charge that the defect held. A relaxation stops, often at its first step in the second functional, once it is predicted to gain under 4 meV more in the first or 8 meV in the second, and that gain is counted. One that runs out of steps may have up to 50 meV left. The size correction (after Kumagai and Oba) uses a static permittivity of 14.9 to 16.6 by axis. Of two sites it is on the one that is lowest at a charge of +1, by 0.35 eV in PBEsol. Its other charges were started only there, and on another site its levels may differ.", "VASP then ran HSE06 on two of the defect's structures and on the perfect cell, with the atoms held. Those are the states that were stable in r²SCAN or might become so, with any other spin that lay lowest in PBEsol but that neither of the two could hold, and the hybrid hasn't tested any other charge. The valence-band top is the perfect cell's highest level, moved by r²SCAN's step from its k-point to the true top, and the gap of 5.4 eV is HSE06's by our DFT code.", "As the Fermi level rises through the gap, the defect's charge goes from +1 to 0. (+1/0) isn't settled: at a charge of 0, the study in r²SCAN, with self-interaction taken out, traps its electron, and the hybrid binds it less than that study does, and by under 0.6 eV if at all, on a structure from that study. It isn't known whether the defect can turn negative.", "Counting from the valence-band top, the study from r²SCAN's energies, in the same gap, has (+1/0) at 4.91 eV. That study's energy at a charge of 0 isn't plain r²SCAN's, whose self-interaction tends to spread a carrier. The trapped electron's energy is taken from its orbital, as calculated in the same structure without that carrier.", "At a charge of +1, it has 6 O at 2.13 Å, where Y had 6 O at 2.27 Å.", "With self-interaction taken out, the study in r²SCAN traps an electron 0.48 eV from the conduction-band bottom, at a charge of 0. Methods can differ by half an eV or more on such a carrier, even on one structure.", "Where Zr has a partly filled d or f shell, its levels are less sure, since its structures and spins come from semilocal functionals, and a hybrid too can misplace such a shell. Much of the conduction-band bottom lies on La, whose 4f levels r²SCAN misplaces, so the defect's levels are less sure than usual. At a charge of −1 the extra electrons spread widely from each of the search's usual starting structures that settled in PBEsol, whose conduction band lies too low. So three distorted starting structures were relaxed again at a k-point where that band lies 0.40 eV higher. None gave a settled structure with those electrons localised in the gap. A DX centre isn't ruled out.", "These further numbers aren't settled. A state at a charge of 0 isn't counted, since a carrier is bound less than in r²SCAN with its self-interaction taken out. If it is counted, then by HSE06's own states, at +1 and 0, (+1/0) lies 0.05 eV below the conduction-band bottom.", "No starting structure put a second electron into the first one's distortion, so a state with two may lie lower than any here, which would deepen its level or add one.", "HSE06 often makes so wide a gap too narrow, by a few tenths of an eV or, in the widest, by over 2 eV, so levels may lie further from one edge or both than is given, and one just inside the true gap may be missed.", "The remaining notes are on the crystal's structure and ground state.", "Learned potentials relaxed some other structures of this formula and put them higher, and DFT didn't calculate them, so one may still be lower."]}, "run_times": {"this_property": ["Our DFT code, r²SCAN single point (20 atoms, 32 k-points): 11 s on 4 vCPUs (Intel Xeon 6975P-C).", "Our DFT code, HSE06 single point with band energies (20 atoms, 3×3×3 k-mesh, bands at 1 k-point): 72 s on 16 vCPUs (AMD EPYC).", "Our DFT code, r²SCAN single point with band energies (20 atoms, 54 k-points, bands at 4 k-points): 6 s on 16 vCPUs (AMD EPYC).", "Our DFT code, r²SCAN DFPT Γ-point phonons, permittivity and Born charges with their ground state (20 atoms, 32 k-points, further k-points of its own for the field's response): 32 s on 16 vCPUs (AMD EPYC).", "pydefect, finite-size charge corrections, 14 runs: 2 to 3 s each on 4 vCPUs (AMD EPYC), summing to 32 s.", "Its runs, timed or not, include those on the perfect crystal, and the semilocal search for the defect's structures."]}}